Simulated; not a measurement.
{"material": "A free film of polar orthorhombic (Pca2₁) HfO2 with (001) faces, 6 layers of cations thick, at +1.5% biaxial strain, with 1 × (OH⁻ added on the polarisation's positive face and H⁺ added on its negative one) in the cell", "series": ["A free film of polar orthorhombic (Pca2₁) HfO2 with (001) faces, 6 layers of cations thick, with 1 × (OH⁻ added on the polarisation's positive face and H⁺ added on its negative one) in the cell. What changes is the strain.", "A free film of polar orthorhombic (Pca2₁) HfO2 with (001) faces, 6 layers of cations thick, at +1.5% biaxial strain. What changes is what cancels the polarisation's bound charge.", "A free film of a compound in the phase polar orthorhombic (Pca2₁) with (001) faces, 6 layers of cations thick, at +1.5% biaxial strain, with 1 × (OH⁻ added on the polarisation's positive face and H⁺ added on its negative one) in the cell. What changes is the compound."], "method": "Plane-wave PAW DFT in VASP 6.6.1, with static nuclei and a 600 eV cutoff, on a neutral periodic film of Hf12O25H2 with 14 Å of vacuum and a dipole correction. It was cut from the crystal's r²SCAN+rVV10 structure (indexed on a cell of 5.225, 5.015 and 5.038 Å at 90.0°, 90.0° and 90.0°), with a face of 5.090 × 5.303 Å at 90.0°. Energies are on a 2×2 k-mesh that is shifted off Γ. Levels are on a 2×2 one with Γ, which can miss a band's edge, and so are HSE06's energies, as differences from r²SCAN+rVV10's. One-shot HSE06 is HSE06's energy and levels on r²SCAN+rVV10's orbitals, without self-consistency. There is no vibrational energy, substrate or electrode. The learned potential PET-MAD, with an electrostatic term of ours, relaxed 792 arrangements of a face on 1 cut of the crystal, with the inside held, and then 39 whole films. It also relaxed 1 start made from the forms that like films take at another thickness or strain, in a smaller cell or in a like compound. With steps from PET-MAD, r²SCAN+rVV10 relaxed 3 structures, and this is the lowest that keeps the phase. The others ended +0.03 and +0.14 eV from it. No larger cell was searched, and no other phase unless this film or a like one fell into it. Every atom was free, with no symmetry. The other functionals' values are single points on that structure and on its crystal's. By our own marks, a film keeps its phase if at most a twentieth of its middle layers' bonds break, as few are new, and as vectors they lie within 0.35 Å of the crystal's on average. A bond that moves by over 1.2 Å counts as broken.", "known_errors": ["We have no measured energy for this sort of ending.", "The crystals' ionisation energies in HSE06, one-shot or self-consistent, against 9 from photoemission on oxides and GaN: 7% off on average (our mark is 10%), and 3 are too large in size; the changes between them are 71% off (mark 50%), and 24 of 27 go the right way. This missed our marks.", "A search with twice the effort, from another seed, found a lower form, by over 0.02 J/m², in 3 of 34 films with an ending or moved ions that keep their phase. The largest gain was 0.09 J/m², or 8% of their mean surface energy.", "The records give the forms so found, but a film with no such start may have missed as much.", "With hydrogen on the faces, the levels depend on which of several nearly tied arrangements is lowest. In 33 of our first 94 watered films with several forms, those within 0.1 eV of each other differed by over 0.5 eV in the vacuum's step, and by up to 1.9 eV, or 30% of an ionisation energy.", "In PBEsol, Quantum ESPRESSO's energies for each area differ from VASP's by 1.1% on average, in 82 of our bare films.", "On average over the 348 of our bare HfO2 films that had both, one-shot HSE06 differs from self-consistent HSE06 by 0.3% in the energy for each area, +0.05 eV (+0.6%) in the ionisation energy and +0.13 eV (+2.5%) in the gap.", "Another code, our DFT code, with its own PAW files, puts the polar, antipolar and tetragonal crystals' r²SCAN+rVV10 energies over the monoclinic's within 2.1 meV per cation of VASP's, and within 3.5%."], "doubts": ["Some of these results are doubtful; see the notes after them."], "thickness_at_the_crystal's_density_nm": 1.5, "r²SCAN+rVV10_phase": "Of the 42 bonds that its middle has as cut, it has broken 0, and it has made 0 new. As vectors they lie 0.08 Å from the crystal's. The coordination there is 6.8. So it keeps its phase.", "energies": {"about": "The film's energy over that of its crystal under the same strain and the gases, for the area of its two faces, so it's their mean. The cell takes up 1 H2O, as free molecules at 0 K.", "surface_energy_J_per_m2": {"r²SCAN+rVV10": 1.537, "r²SCAN": 1.345, "PBEsol": 1.246, "LDA": 1.34, "one-shot HSE06": 1.265, "HSE06": 1.261, "spread_as_percent_of_the_main_value": 19}, "the_compound's_usual_phase": "monoclinic (P2₁/c)", "the_film's_energy_over_that_phase's_crystal_and_the_gases_meV_per_cation": {"r²SCAN+rVV10": 498.9, "r²SCAN": 454.7, "PBEsol": 430.6, "LDA": 468.6, "one-shot HSE06": 447.0, "HSE06": 446.4}, "its_own_crystal's_part_of_that_meV_per_cation": {"r²SCAN+rVV10": 67.4, "r²SCAN": 77.1, "PBEsol": 80.7, "LDA": 92.3, "one-shot HSE06": 91.8, "HSE06": 92.4}, "energy_of_the_change_from_the_bare_film_eV": {"for": "each pair of charges", "r²SCAN+rVV10": -1.221, "r²SCAN": -0.832, "PBEsol": -0.886, "LDA": -1.538, "one-shot HSE06": -0.472, "HSE06": -0.466, "methods_agree_on_the_sign": "yes"}}, "r²SCAN+rVV10_stress": {"about": "The film's stress beyond its crystal's, as the mean of its two faces. It's positive where a face would shrink, and x is along the cell's first axis.", "surface_stress_N_per_m": {"xx": 1.43, "yy": -0.52, "xy": 2.62}, "the_crystal's_own_GPa": {"xx": 7.26, "yy": 7.0, "xy": -0.02}}, "r²SCAN+rVV10_polarisation": {"the_crystal's_bound_charge_by_formal_charges": "0.88 e on each face of the cell (52 μC/cm²), positive on the bottom", "opposite_charge_of_the_moved_ions_e": 1, "cations'_mean_shift_against_the_anions_along_x_y_and_the_normal_A": {"in_the_crystal": [0.0, 0.0, -0.275], "in_the_film's_middle": [0.005, -0.003, -0.319]}, "about_that_shift": "The film's is the crystal's, plus the mean change in each middle cation's offset from the centre of the 8 anions that are its nearest in the unstrained crystal.", "that_shift_in_the_middle_along_the_crystal's_as_percent_of_it": 116}, "levels_eV": {"the_top's_vacuum_over_the_bottom's": {"r²SCAN+rVV10": -0.28, "r²SCAN": -0.29, "PBEsol": -0.3, "LDA": -0.31, "HSE06": -0.36}, "about_the_edges": "Against the vacuum beside each face. The film's own edges are its last filled and first empty levels, wherever in the film they lie. The crystal's edges are those of the bulk, placed by the mean potential at the middle layers' cations, so they leave out surface states and confinement.", "the_film's_own_edges": {"r²SCAN+rVV10": {"top": {"ionisation_energy": 6.37, "electron_affinity": 2.37}, "bottom": {"ionisation_energy": 6.66, "electron_affinity": 2.66}, "gap": 4.0}, "one-shot HSE06": {"top": {"ionisation_energy": 7.16, "electron_affinity": 2.0}, "bottom": {"ionisation_energy": 7.45, "electron_affinity": 2.29}, "gap": 5.15}, "HSE06": {"top": {"ionisation_energy": 7.1, "electron_affinity": 2.08}, "bottom": {"ionisation_energy": 7.46, "electron_affinity": 2.44}, "gap": 5.03}}, "the_crystal's_edges": {"r²SCAN+rVV10": {"top": {"ionisation_energy": 6.63, "electron_affinity": 1.66}, "bottom": {"ionisation_energy": 6.93, "electron_affinity": 1.96}, "gap": 4.97}, "one-shot HSE06": {"top": {"ionisation_energy": 7.38, "electron_affinity": 1.16}, "bottom": {"ionisation_energy": 7.68, "electron_affinity": 1.46}, "gap": 6.22}, "HSE06": {"top": {"ionisation_energy": 7.31, "electron_affinity": 1.18}, "bottom": {"ionisation_energy": 7.66, "electron_affinity": 1.54}, "gap": 6.13}}}, "r²SCAN+rVV10_structure": {"about": "Coordinations are Hoppe's effective ones, with their weighted bond lengths. An anion's charge is Bader's, with its hydrogens'. A face's anions are those down to 1.2 Å under its outer layer of cations.", "space_group_within_0.05_A": "P1", "its_cut_leaves_two_like_faces": false, "the_crystal": {"coordination": 6.8, "bond_A": 2.141, "bader_charge_e": 2.67, "anions": ["4 O on 3 cations at 2.11 Å, -1.33 e", "4 O on 4 cations at 2.19 Å, -1.34 e"]}, "layers_of_cations_from_the_top": {"coordination": [5.7, 6.6, 6.8, 6.8, 6.8, 5.5], "bond_A": [2.105, 2.142, 2.144, 2.144, 2.147, 2.083], "bader_charge_e": [2.62, 2.66, 2.67, 2.67, 2.66, 2.62]}, "spacings_between_them_A": [2.456, 2.509, 2.476, 2.473, 2.377], "their_changes_from_the_crystal's_percent": [-1.6, 0.5, -0.8, -0.9, -4.8], "each_face's_anions_and_any_foreign_ones_inside": {"top": ["1 O on 2 cations at 2.01 Å, -1.24 e", "2 O on 3 cations at 2.17 Å, -1.35 e", "1 O on 4 cations at 2.17 Å, -1.33 e", "1 OH on 2 cations at 2.18 Å, -0.67 e"], "bottom": ["2 O on 2 cations at 2.00 Å, -1.29 e", "1 O on 4 cations at 2.22 Å, -1.36 e", "1 OH on 2 cations at 2.25 Å, -0.71 e"]}, "cell_A": [[5.09, 0.0, 0.0], [0.0, 5.303, 0.0], [0.0, 0.0, 29.6]], "fractional_positions": {"H": "0.5755 0.3921 0.7640; 0.2899 0.3900 0.2360", "O": "0.4936 0.2823 0.7422; 0.5157 0.7722 0.7377; 0.9378 0.3617 0.6798; 0.0639 0.8580 0.6789; 0.4614 0.2271 0.6578; 0.5415 0.7323 0.6540; 0.0817 0.6258 0.5933; 0.9306 0.1243 0.5932; 0.4685 0.2650 0.5740; 0.5431 0.7658 0.5720; 0.0837 0.8689 0.5099; 0.9324 0.3681 0.5097; 0.4667 0.2310 0.4896; 0.5486 0.7319 0.4877; 0.0906 0.6205 0.4280; 0.9267 0.1207 0.4263; 0.4649 0.2600 0.4063; 0.5486 0.7604 0.4024; 0.9063 0.3923 0.3479; 0.0890 0.8757 0.3477; 0.4413 0.2379 0.3242; 0.5307 0.7357 0.3141; 0.8821 0.1028 0.2771; 0.0636 0.6335 0.2612; 0.4301 0.2649 0.2400", "Hf": "0.7076 0.0112 0.6988; 0.2998 0.5380 0.6974; 0.7539 0.4562 0.6163; 0.2688 0.9644 0.6140; 0.7382 0.0288 0.5304; 0.2785 0.5301 0.5304; 0.7437 0.4608 0.4468; 0.2728 0.9637 0.4466; 0.2721 0.5300 0.3644; 0.7328 0.0353 0.3620; 0.2351 0.9676 0.2832; 0.7437 0.4458 0.2826"}}, "notes_on_the_results": {"doubts": ["The bare film leaves this phase, so the energy of the change from it includes that, and is only rough. "]}, "run_times": ["a crystal's r²SCAN+rVV10 relaxation in VASP, with steps from PET-MAD (12 atoms): 430 s on 8 vCPUs (AMD EPYC).", "a crystal's r²SCAN+rVV10 relaxation in VASP, with steps from PET-MAD, 2 runs (12 atoms): 346 to 473 s each on 16 vCPUs (AMD EPYC).", "a search of the faces with the learned potential PET-MAD, 5 runs (36 to 39 atoms): 189 to 838 s each on 16 vCPUs (AMD EPYC, Intel Xeon).", "a film's r²SCAN+rVV10 relaxation in VASP, with steps from PET-MAD, 13 runs (36 to 39 atoms): 544 to 3,637 s each on 16 vCPUs (AMD EPYC, Intel Xeon).", "relaxations with the learned potential PET-MAD, 4 runs (36 to 39 atoms): 35 to 74 s each on 8 vCPUs (AMD EPYC, Intel Xeon).", "a film's single points in VASP, in r²SCAN+rVV10, r²SCAN, PBEsol and the LDA, with Bader's charges by critic2, 2 runs (36 to 39 atoms): 518 to 530 s each on 16 vCPUs (AMD EPYC, Intel Xeon).", "a film's one-shot HSE06 single point in VASP, after one in r²SCAN+rVV10, 2 runs (36 to 39 atoms): 362 to 454 s each on 16 vCPUs (AMD EPYC).", "a film's HSE06 single point in VASP, after one in r²SCAN+rVV10, 2 runs (36 to 39 atoms): 1,403 to 1,634 s each on 32 vCPUs (AMD EPYC).", "a crystal's single points in VASP, in r²SCAN+rVV10, r²SCAN, PBEsol and the LDA, with Bader's charges by critic2, 3 runs (12 atoms): 144 to 257 s each on 8 vCPUs (AMD EPYC).", "a crystal's one-shot HSE06 single point in VASP, after one in r²SCAN+rVV10, 4 runs (12 atoms): 98 to 135 s each on 8 vCPUs (AMD EPYC).", "a crystal's HSE06 single point in VASP, after one in r²SCAN+rVV10, 2 runs (12 atoms): 427 to 599 s each on 16 vCPUs (AMD EPYC).", "a crystal's HSE06 single point in VASP, after one in r²SCAN+rVV10, 2 runs (12 atoms): 583 to 599 s each on 32 vCPUs (AMD EPYC).", "a crystal's single points in VASP, in r²SCAN+rVV10, r²SCAN, PBEsol and the LDA, with Bader's charges by critic2 (12 atoms): 176 s on 16 vCPUs (AMD EPYC).", "a molecule's r²SCAN+rVV10 relaxation in VASP, and its single points in the other functionals (3 atoms): 457 s on 16 vCPUs (AMD EPYC)."]}